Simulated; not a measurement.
{"step": "Rh(CH3CH(CH2)CH3)Cl2* → RhCl2* + CH3CH(CH2)CH3*", "abbreviations": {"CH3CH(CH2)CH3": "isobutyl, C4H9"}, "face": "RhAl(110)", "about": "Part of a network of reactions for the thermal atomic layer deposition of RhAl on itself. The slab was cut from the crystal at rev-vdW-DF2's lattice (a = 2.990 Å), and is 6.4 Å thick, with its lowest 50% of atoms held and Al and Rh outermost. In rev-vdW-DF2 it had the lowest surface energy of 8 endings of 5 low-index faces that aren't polar, each in its smallest cell, at chemical potentials midway between those of the film's equilibria with its two neighbouring solids. In rev-vdW-DF2's tests of this slab with Cl, CO and an adatom, a finer k-mesh than the energies' moved an energy of adsorption by up to 0.04 eV (2.3%), a wider cell (where the site was the same) by 0.009 eV (0.5%), and more held layers by 0.06 eV (3.7%), where the percentages are of those energies' mean size.", "method": "Plane-wave PAW DFT in our DFT code. rev-vdW-DF2 made the structures and vibrations, from starts that learned potentials proposed, and r²SCAN+rVV10, optB88-vdW and RPBE are single points on those structures. optB88-vdW is close kin to rev-vdW-DF2, so their agreement shows little, and RPBE has no dispersion, so it binds large fragments too weakly. A star marks what is adsorbed. Each fragment is alone in its cell on a clean face, where a film that grows is crowded and rough. Energies are electronic, with no zero-point energy unless they say so. The slab is Al32Rh32, with its lowest 32 atoms held, in a cell of 1.01 nm² by 25 Å, with a dipole correction. Its k-mesh is 2×2 shifted for structures and 3×3 for energies, which are extrapolated from a Gaussian smearing of 0.2 eV. Each energy had a search for lower electronic states. rev-vdW-DF2's also tested for a magnet, and the other methods have spin only where it found one. Wavenumbers are with the slab held still, so by the reduced mass the stretch of a bond to one of its atoms is too low, by up to about half where that atom is much the lighter. Reactants and products are each at their lowest found, and apart, from runs that aren't among those timed here. Atoms count as bonded within 1.22 times the sum of their covalent radii plus 0.1 Å, and hollows of different stacking aren't told apart.", "search": "The learned potential PET-MAD began 18 scans and 40 guesses with the bonds half made, and refined the lowest, which it also tried at 24 other places. Another learned potential climbed from 32 copies of the lowest tops. DFT tried 1 of the lowest paths, and a lower one may exist. Moves between sites and conformers are taken to be faster than the step. One calculator jumped between all these structures, which is the likely cause of any warning on its trajectory's energy.", "known_errors": ["Against 15 barriers of small molecules on Ru, Rh, Ir and NiAl, derived from measurements (three are those of functionals that match molecular beams, one of them RPBE), the mean absolute error was 0.41 eV (46% of the mean size) in rev-vdW-DF2, 0.50 (55%) in r²SCAN+rVV10, 0.35 (39%) in optB88-vdW and 0.16 (18%) in RPBE. On average rev-vdW-DF2 put the 7 from the gas 0.56 eV (77%) too low, the 5 splittings on the surface 0.29 eV (31%) too low and the 3 recombinations 0.28 eV (22%) too high. In rev-vdW-DF2, 29 differences between them of over 0.2 eV (0.87 on average) were 58% off, and 86% had the right sign. So rev-vdW-DF2 missed our pass mark (0.2 eV and 25%, with differences under 50% off and 85% right in sign). RPBE met it. Trends between faces are barely tested. No measured case had a halogen, a precursor or a large ligand, or was on Mo or a silicide.", "In all 26 whole reactions that were checked against tabulated enthalpies (of metal halides, carbonyls and RuO₄), all four methods put the way from the gaseous precursor to the film too far uphill, by a mean 1.6 to 1.9 eV a molecule (47% to 57% of the mean size). Their spread doesn't show this error, and how it's shared among the steps is unknown.", "A random 162 steps were searched again on PET-MAD alone, about three times as hard and from another seed. In rev-vdW-DF2 its top was over 0.1 eV lower (about 14% of a typical barrier) in 24, and that much higher in 11. Only 10 of the lower ones were converged saddles that lead to the products, and those were at most 0.5 eV lower.", "As a test of the program alone, VASP made r²SCAN+rVV10 single points on the same structures for 1099 steps of smaller fragments without spin. Its barriers differed from our DFT code's by a mean 0.004 eV (0.6% of their mean size), and by at most 0.03."], "outcome": "The top is a saddle that was converged on DFT's forces, with a negative curvature along its mode. DFT relaxations from its two sides gave the structures before and after it. Those could stop at 0.05 eV/Å, so either may be a shelf and no true minimum.", "top_above_the_reactants_eV": {"rev-vdW-DF2": 0.8, "r²SCAN+rVV10": 0.81, "optB88-vdW": 0.81, "RPBE": 1.11, "range": "0.31 eV, 35% of their mean size (0.01 eV without RPBE)"}, "reaction_energy_eV": {"rev-vdW-DF2": -0.16, "r²SCAN+rVV10": -0.17, "optB88-vdW": -0.14, "RPBE": -0.11, "range": "0.06 eV, 41% of their mean size (0.03 eV without RPBE)", "signs": "agree"}, "rates": {"about": "By transition-state theory, at kT/h over the highest in free energy of the top and the two sides, with no tunnelling, diffusion or count of equivalent paths. Where two fragments meet, a constant is per site, and is to be multiplied by both coverages. The adsorbate's atoms vibrate harmonically on a rigid slab, with imaginary modes and those under 50 cm⁻¹ raised to that, which understates the entropy of what is loosely bound.", "°C": [200, 300, 400], "forward": {"rev-vdW-DF2_zero_point_change_to_the_top_eV": -0.1, "rev-vdW-DF2_prefactor_over_the_top_at_300_°C_per_s": "3.3e+12", "log10_rate_constant_per_s": {"rev-vdW-DF2": [5.0, 6.4, 7.3], "r²SCAN+rVV10": [4.9, 6.3, 7.3], "optB88-vdW": [4.9, 6.3, 7.3], "RPBE": [1.8, 3.7, 5.1], "range": [3.2, 2.7, 2.2], "range_without_RPBE": [0.1, 0.1, 0.0]}}, "backward": {"rev-vdW-DF2_zero_point_change_to_the_top_eV": -0.05, "rev-vdW-DF2_prefactor_over_the_top_at_300_°C_per_s": "2.4e+12", "log10_rate_constant_per_s": {"rev-vdW-DF2": [2.6, 4.3, 5.6], "r²SCAN+rVV10": [2.5, 4.2, 5.5], "optB88-vdW": [2.8, 4.5, 5.7], "RPBE": [-0.1, 2.1, 3.7], "range": [2.9, 2.4, 2.0], "range_without_RPBE": [0.3, 0.3, 0.2]}}}, "in_rev-vdW-DF2": {"apart": {"Rh(CH3CH(CH2)CH3)Cl2*": "Rh to 2 Al and 2 Rh; Cl to 1 Rh (×2)", "RhCl2*": "Rh to 2 Al and 2 Rh; Cl to 1 Rh (×2)", "CH3CH(CH2)CH3*": "C to 1 Rh"}, "along_the_path": {"before": {"eV_against_the_top_on_the_structures_mesh": -0.79, "parting_Rh1–C2_Å": 2.11, "bonded": "Rh to 2 Al and 2 Rh; Cl to 1 Rh (×2)"}, "top": {"eV_against_the_top_on_the_structures_mesh": 0.0, "parting_Rh1–C2_Å": 2.48, "bonded": "Rh to 2 Al and 2 Rh; C to 1 Al; Cl to 1 Rh (×2)"}, "after": {"eV_against_the_top_on_the_structures_mesh": -0.97, "parting_Rh1–C2_Å": 4.73, "bonded": "Rh to 2 Al and 2 Rh; C to 1 Al and 1 Rh; Cl to 1 Rh (×2)"}}, "at_the_top": {"bonds_to_the_slab_Å": {"Rh1–Al(s)": [2.35, 2.37], "Rh1–Rh(s)": [2.81, 2.84], "C2–Al(s)": [2.35], "Cl15–Rh(s)": [2.49], "Cl16–Rh(s)": [2.5]}, "own_bonds_Å": {"Rh1–C2": 2.48, "C2–C5": 1.53, "C5–C7": 1.54, "C5–C11": 1.52, "Rh1–Cl15": 2.42, "Rh1–Cl16": 2.38}, "bader_charge_e": -1.78, "bader_charges_e": {"Rh1": -0.5, "C2": -0.4, "C5": 0.08, "C7": 0.02, "C11": 0.01, "Cl15": -0.48, "Cl16": -0.47}, "work_function_eV": {"clean": 5.05, "with_it": 4.82}, "d_band_centre_of_the_bonded_atoms_when_clean_eV": -1.61, "largest_move_of_a_slab_atom_Å": 0.19, "wavenumbers_cm-1": "132i 55 63 70 91 101 125 131 144 152 160 168 181 221 235 266 272 348 389 462 530 791 870 909 942 966 1033 1093 1140 1173 1267 1274 1323 1333 1342 1356 1412 1437 1441 2623 2749 2825 2856 2934 2965 3000 3009 3024", "structure_Å": "Rh1 0.00 0.00 1.71; C2 -0.87 -2.24 2.30; H3 -0.41 -1.61 3.10; H4 -0.14 -3.07 2.18; C5 -2.20 -2.75 2.83; H6 -2.57 -3.57 2.17; C7 -1.98 -3.41 4.21; H8 -2.92 -3.85 4.58; H9 -1.63 -2.66 4.94; H10 -1.23 -4.21 4.15; C11 -3.29 -1.70 2.91; H12 -3.00 -0.85 3.54; H13 -3.50 -1.26 1.90; H14 -4.24 -2.12 3.28; Cl15 2.13 -0.98 2.31; Cl16 -1.75 1.45 2.40; Al(s) 0.84 1.25 -0.12; Al(s) -1.02 -1.40 0.12; Rh(s) -1.84 1.20 -0.09; Rh(s) 1.71 -1.28 -0.12"}}, "run_times": ["a search for a fragment's poses with the learned potential PET-MAD (80 atoms): 590 s on 16 vCPUs (Intel Xeon).", "a search for a step's saddles with the learned potential PET-MAD (80 atoms): 2,151 s on 16 vCPUs (Intel Xeon).", "rev-vdW-DF2 search for a saddle and its ends in our DFT code, with the learned potential PET-MAD choosing the steps, 2 runs (80 atoms): 406 to 867 s each on 16 vCPUs (AMD EPYC, Intel Xeon).", "rev-vdW-DF2 relaxation of a slab in our DFT code (64 atoms): 21 s on 16 vCPUs (AMD EPYC).", "rev-vdW-DF2 single point on a slab in our DFT code, with a search for lower electronic states, 3 runs (64 to 80 atoms): 12 to 285 s each on 16 vCPUs (AMD EPYC, Intel Xeon).", "r²SCAN+rVV10 single point on a slab in our DFT code, with a search for lower electronic states, 2 runs (64 to 80 atoms): 72 to 94 s each on 16 vCPUs (AMD EPYC).", "optB88-vdW single point on a slab in our DFT code, with a search for lower electronic states, 2 runs (64 to 80 atoms): 21 to 38 s each on 16 vCPUs (AMD EPYC).", "RPBE single point on a slab in our DFT code, with a search for lower electronic states, 2 runs (64 to 80 atoms): 18 to 34 s each on 16 vCPUs (AMD EPYC).", "searches for saddles and their ends with a learned potential, and not DFT (80 atoms): 44 s on one shared H100.", "rev-vdW-DF2 force constants of an adsorbate by finite differences in our DFT code, 3 runs (80 atoms): 264 to 1,938 s each on 16 vCPUs (AMD EPYC, Intel Xeon)."]}